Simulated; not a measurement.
{"formula": "MnInCr2O6", "space_group": "P1", "property": "electronic permittivity and Born charges", "method": {"name": "HSE06 perturbation theory, with the ions held, on the structure from r²SCAN+U (U = 1.7 eV on Mn and 1 eV on Cr), in its magnetic order", "program": "dft", "known_error": "In our tests of HSE06 on 15 magnetic insulators, beside four in which it gave no value or didn't finish, the electronic permittivity was typically 6% from the measured one, and no crystal's mean error was much over 10%, except in two compounds of Eu, whose values were 20 and 51% too high."}, "notes": ["The indices and the reflectance, at normal incidence, hold well below the gap and above the vibrations, and the polarisability is by Clausius and Mossotti's relation. A single permittivity is a mean over directions, and the single index and the reflectance follow from the mean electronic permittivity. The principal indices are listed lowest first, and the birefringence is their spread.", "Tensors have x along a and y in the plane of a and b, and a Born tensor is that of the atom at its site's listed position, with a row for each direction of the field. An element's sites are numbered in the structure's order.", "The structure's stability wasn't tested in HSE06.", "The remaining notes are on the crystal's structure and ground state.", "In our tests on oxides, the gap in r²SCAN with a U missed measured ones by 0.5 eV on average, and was about as often too wide as too narrow.", "r²SCAN+U can choose the wrong magnetic order, or give one to a crystal that really has none."], "caution": "Some of these results are doubtful; see the notes after them.", "values": {"electronic_permittivity": 5.07, "refractive_index": 2.25, "principal_refractive_indices": [2.166, 2.281, 2.307], "birefringence": 0.142, "reflectance_below_the_gap": 0.148, "electronic_polarisability_Å3_per_formula_unit": 14.5, "electronic_permittivity_tensor": [[5.23, 0.18, 0.12], [0.18, 4.99, -0.22], [0.12, -0.22, 4.99]], "born_charges_e": [{"site": "Mn", "mean": 3.33, "tensor": [[3.59, 0.39, 0.15], [0.15, 3.25, -0.25], [0.21, -0.24, 3.14]]}, {"site": "In", "mean": 3.53, "tensor": [[3.65, -0.22, 0.08], [0.29, 3.41, -0.12], [-0.07, -0.13, 3.53]]}, {"site": "Cr1", "mean": 3.37, "tensor": [[3.06, -0.12, -0.05], [0.01, 3.27, -0.29], [-0.06, -0.04, 3.78]]}, {"site": "Cr2", "mean": 3.31, "tensor": [[3.55, 0.17, -0.03], [-0.1, 3.3, 0.04], [0.01, -0.11, 3.07]]}, {"site": "O1", "mean": -2.23, "tensor": [[-1.73, -0.05, 0.44], [-0.17, -2.63, -0.37], [0.64, -0.49, -2.32]]}, {"site": "O2", "mean": -2.21, "tensor": [[-2.25, 0.11, -0.63], [0.12, -2.22, -0.6], [-0.74, -0.67, -2.15]]}, {"site": "O3", "mean": -2.29, "tensor": [[-2.37, 0.38, -0.76], [0.39, -2.19, 0.16], [-0.92, 0.1, -2.29]]}, {"site": "O4", "mean": -2.29, "tensor": [[-2.42, -0.3, 0.78], [-0.4, -2.11, 0.12], [0.91, 0.03, -2.33]]}, {"site": "O5", "mean": -2.24, "tensor": [[-2.65, -0.23, 0.14], [-0.23, -1.81, 0.52], [0.15, 0.65, -2.28]]}, {"site": "O6", "mean": -2.29, "tensor": [[-2.44, -0.12, -0.11], [-0.06, -2.28, 0.79], [-0.13, 0.9, -2.16]]}]}, "structure": {"cell": {"a": 5.104, "b": 5.131, "c": 5.41, "alpha": 62.08, "beta": 63.43, "gamma": 61.38}, "sites": [["Mn", "1a", 0, 0, 0], ["In", "1a", 0.491, 0.4871, 0.5351], ["Cr", "1a", 0.2044, 0.2034, 0.3921], ["Cr", "1a", 0.6962, 0.6982, 0.908], ["O", "1a", 0.0674, 0.4019, 0.7084], ["O", "1a", 0.2999, 0.9269, 0.1764], ["O", "1a", 0.4313, 0.8316, 0.6691], ["O", "1a", 0.5749, 0.3242, 0.1839], ["O", "1a", 0.8312, 0.0683, 0.6983], ["O", "1a", 0.9254, 0.5991, 0.182]], "relaxed_in": "r²SCAN+U (U = 1.7 eV on Mn and 1 eV on Cr)", "starting_structure": "a calculated one from the Alexandria database"}, "ground_state": {"method": "r²SCAN+U", "program": "dft", "energy_above_hull_meV_per_atom": 69, "magnetic_order": "antiferromagnetic"}, "notes_on_the_results": {"notes": ["Where the gap without exact exchange is narrow or closed, as it is here, HSE06's electronic permittivity can be far off."]}, "run_times": {"this_property": ["HSE06 single point (20 atoms, 48 k-points, spin-polarised): 9.7 min on 16 vCPUs (Intel Xeon).", "HSE06 DFPT permittivity and Born charges with their ground state (20 atoms, 48 k-points, further k-points of its own for the field's response, spin-polarised): 11 min on 32 vCPUs (Intel Xeon).", "Together these used 8.7 vCPU-hours."]}}